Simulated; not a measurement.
{"formula": "Na3RhCl6", "space_group": "P-31c", "property": "Seebeck coefficient against doping and temperature", "of": {"carriers": "electrons"}, "method": {"name": "Boltzmann equation at a constant relaxation time, on r²SCAN's bands with spin–orbit coupling", "program": "The DFT code and BoltzTraP2 26.3.1", "known_error": "In our only tests with gaps over 1 eV in r²SCAN, on three oxides and TiCoSb, whose gaps reach 2.2 eV, it fell short of all 14 measured coefficients, typically by a third. Our checks add no k-points between the lines that a note describes, so a value can occasionally be off by several times what they show, above all where many bands cross near an edge, as in a supercell."}, "notes": ["Each mass is that of one parabolic band with as many electrons and the same conductivity or Seebeck coefficient.", "The values without an axis are for grains of all orientations side by side.", "While one sign of carrier conducts, the coefficient depends on how the relaxation time changes with energy, and not on its length. The second set of values has scattering in proportion to the density of states, which in doped crystals missed measurements by more, nearly always falling short, and sometimes had the wrong sign.", "The highest power factor is sought among the dopings of 10¹⁷ to 10²¹ per cm³ that give the coefficient the carriers' own sign, and leave the Fermi level within 0.5 eV of the gap.", "Doping only moves the Fermi level in the static crystal's bands, which is crude at 10²¹ per cm³. Phonon drag and polarons are left out, and whether the crystal can be so doped or so heated isn't calculated.", "The remaining notes are on the crystal's structure and ground state.", "In our tests on compounds of Rh, Ir, Pd, Pt or Au with oxygen or a halogen, the gap in r²SCAN was typically 30 to 50% narrower than HSE06's, which may itself be too wide."], "caution": "Some of these results are doubtful; see the notes after them.", "structure": {"cell": {"a": 6.807, "c": 11.957}, "sites": [["Na", "2a", 0, 0, 0.25], ["Na", "4f", "1/3", "2/3", 0.5414], ["Rh", "2c", "1/3", "2/3", 0.25], ["Cl", "12i", 0.0573, 0.3801, 0.1343]], "relaxed_in": "r²SCAN", "starting_structure": "a calculated one from the Open Quantum Materials Database"}, "values": {"net_doping_per_cm3": [1e+18, 1e+19, 1e+20, 1e+21], "seebeck_coefficient_microvolt_per_K": {"300 K": [-722, -524, -326, -131], "600 K": [-778, -579, -381, -182], "900 K": [-801, -603, -404, -203]}, "seebeck_coefficient_with_scattering_by_density_of_states_microvolt_per_K": {"300 K": [-687, -489, -291, -98], "600 K": [-748, -550, -352, -152], "900 K": [-778, -579, -381, -180]}, "seebeck_coefficient_by_axis_microvolt_per_K": {"a": {"300 K": [-732, -534, -336, -139], "600 K": [-778, -580, -381, -180], "900 K": [-798, -600, -401, -199]}, "c": {"300 K": [-716, -517, -319, -125], "600 K": [-777, -579, -381, null], "900 K": [null, null, null, null]}}, "conductivity_over_relaxation_time_1e18_per_ohm_m_s": {"300 K": [0.0056, 0.056, 0.55, 4.7], "600 K": [0.0033, 0.033, 0.33, 2.9], "900 K": [0.0022, 0.022, 0.22, null]}, "conductivity_over_relaxation_time_by_axis_1e18_per_ohm_m_s": {"a": {"300 K": [0.0033, 0.033, 0.33, 2.9], "600 K": [0.002, 0.02, 0.2, 1.8], "900 K": [0.0014, 0.014, 0.13, 1.2]}, "c": {"300 K": [0.01, 0.1, 1.0, 8.3], "600 K": [0.0059, 0.059, 0.58, null], "900 K": [null, null, null, null]}}, "fermi_level_above_the_conduction_band_bottom_eV": {"300 K": [-0.16, -0.1, -0.04, 0.03], "600 K": [-0.39, -0.27, -0.15, -0.02], "900 K": [-0.62, -0.44, -0.26, -0.08]}, "conductivity_mass_in_electron_masses": {"300 K": [5.0, 5.0, 5.1, 6.0], "600 K": [8.4, 8.4, 8.6, 9.7], "900 K": [13, 13, 13, null]}, "seebeck_mass_in_electron_masses": {"300 K": [5.9, 5.9, 5.8, 5.0], "600 K": [4.5, 4.5, 4.5, 4.1], "900 K": [3.6, 3.6, 3.6, 3.3]}, "highest_power_factor_over_relaxation_time_1e10_W_per_m_K2_s": {"300 K": 9.2, "600 K": 9.7, "900 K": null}, "doping_at_that_power_factor_per_cm3": {"300 K": 5e+20, "600 K": 9e+20, "900 K": null}, "seebeck_coefficient_at_that_power_factor_microvolt_per_K": {"300 K": -185, "600 K": -195, "900 K": null}, "gap_of_these_bands_eV": 2.19}, "ground_state": {"method": "r²SCAN", "program": "dft", "energy_above_hull_meV_per_atom": 11, "magnetic_order": "none"}, "notes_on_the_results": {"notes": ["The electrons are so heavy that they may hop rather than move in bands, which the calculation assumes.", "The bands have a gap of 2.19 eV, against a gap of 2.23 eV without spin–orbit coupling.", "Within 0.3 eV of their bottom, the conduction bands have minima at a point near k = (0.67, −0.33, 0.36) (2 valleys), at a point near k = (0.2, 0.2, 0.22) (6 valleys, 0.14 eV higher), at a point near k = (0.33, 0.33, 0.11) (2 valleys, 0.17 eV higher) and at A (one valley, 0.20 eV higher). Here k is in the reciprocal axes of the conventional cell. Valleys with a barrier of under 15 meV between them count as one. Where two bands cross, the interpolation can make the crossing look like a valley.", "The sums count the calculated bands' states within 1.2 eV of the band edges, with BoltzTraP2's limit on the Fermi function's argument (fd._FD_XMAX) set to 60. For the second set, our script finds the mean squared velocity at each energy in bins of 0.005 meV, on up to eight randomly shifted k-meshes.", "BoltzTraP2 interpolated the bands from 187 k-points that symmetry leaves distinct, and misses further points near the edges by about 1 meV. The crystal's lattice planes lie up to 12.0 Å apart, so each k-point near a band edge was put on a line of 16 across the zone, at right angles to those planes. As a check, the sums were repeated with lines of half as many, and with a Fourier series that is smoother from one line to the next, each time with other random shifts. That changes the given tables of Seebeck coefficients and conductivities by 5% or less, with a coefficient's size taken as at least 86 μV/K and at most 500. Any that it changes by over 5%, or doesn't give, is null, as is an axis's coefficient wherever its conductivity is. So is any mass or power factor that rests on one, or itself changes by over 10%, or whose best doping isn't settled."]}, "run_times": {"this_property": ["r²SCAN+SOC single point with band energies, 2 runs (20 atoms, 32 k-points): 33 s (bands at 18 k-points) and 41 s (bands at 39 k-points) on 16 vCPUs (Intel Xeon).", "r²SCAN+SOC single point with band energies (20 atoms, 32 k-points, bands at 164 k-points): 5.9 min on 16 vCPUs (Intel Xeon).", "BoltzTraP2, band interpolation and Boltzmann transport, 3 runs (20 atoms, 12 bands): from 12 s (95 irreducible k-points) to 15 s (187 irreducible k-points) on 4 vCPUs (AMD EPYC), summing to 40 s.", "BoltzTraP2, band interpolation and search for valleys (20 atoms, 12 bands, 29 irreducible k-points): 2 s on 4 vCPUs (Intel Xeon).", "Together these used 2.0 vCPU-hours."]}}